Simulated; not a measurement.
{"formula": "HgCd3O4", "space_group": "Pmn2_1", "property": "quasiparticle band gap", "method": {"name": "G₀W₀ from HSE06 with the DFT code's correction for the incomplete basis, without phonons or spin–orbit coupling", "program": "The DFT code, with the basis correction from", "known_error": "In our tests on 2 compounds of Cd, G₀W₀ from HSE06 with the basis correction and the self-energy's diagonal alone missed 2 measured band gaps by 0.3 eV on average (by 42% in the median) and by 0.6 at worst, and was always too wide. Spin–orbit coupling was included in 1 of those tests. No compound of Hg was in those tests. In our tests on six crystals whose gaps in r²SCAN are too narrow to start from, with an extrapolated basis, G₀W₀ from HSE06 without spin–orbit coupling was 0.1 to 0.5 eV wider than the measured gap."}, "notes": ["Spin–orbit coupling on Hg can narrow the gap by tenths of an eV or more where its p or d states form a band edge, above all a degenerate one."], "caution": "The crystal's structure or ground state is in some doubt; see the notes after the results.", "values": {"band_gap_eV": 1.05, "gap_type": "direct", "valence_top_at": "Γ", "conduction_bottom_at": "Γ", "least_direct_gap_eV": 1.05, "numerical_error_eV": 0.27, "quasiparticle_weight_at_valence_top": 0.72, "quasiparticle_weight_at_conduction_bottom": 0.79, "gap_between_the_same_states_in_HSE06_eV": 0.6, "gap_between_the_same_states_with_bare_exchange_eV": 7.0, "band_gap_with_spin_orbit_eV": null}, "structure": {"cell": {"a": 7.36, "b": 6.37, "c": 5.66}, "sites": [["Hg", "2a", 0, 0.1674, 0], ["Cd", "2a", 0, 0.835, 0.4926], ["Cd", "4b", 0.2489, 0.3326, 0.4929], ["O", "2a", 0, 0.1661, 0.589], ["O", "2a", 0, 0.8243, 0.1002], ["O", "4b", 0.2434, 0.6626, 0.6007]], "relaxed_in": "r²SCAN", "starting_structure": "a calculated one from the Alexandria database"}, "ground_state": {"method": "r²SCAN", "program": "dft", "energy_above_hull_meV_per_atom": 113, "band_gap_eV": 0.0, "band_gap_with_spin_orbit_eV": 0.0, "magnetic_order": "none"}, "notes_on_the_results": {"notes": ["On 128 k-points, with the screening and the empty bands cut off at 100 eV, G₀W₀'s gap is an unconverged 0.36 eV between the final edge states. Extrapolating the mesh, from 64 and 128 points, changes that by +0.03 eV. The DFT code's own correction for the incomplete basis, taken from two further runs on 64 k-points, one without it and one with it and with the program's own choice of bands and screening cutoff, changes it by +0.66 eV. The numerical error is about ±0.27 eV, mostly from the basis. The basis's share of that error isn't measured for this crystal, but is taken as 40% of the correction, and at least 0.25 eV.", "The compact d levels of Cd and Hg converge very slowly with the basis in GW, so where they form a band edge, the gap rests on the DFT code's correction for that basis, and may be off by a few tenths of an eV. Its accuracy isn't established for Cd and Hg, where the error may be larger.", "The gap with spin–orbit coupling isn't given. The coupling's effect is taken from r²SCAN's band edges, and without a hybrid the crystal has hardly any gap.", "As is usual, this G₀W₀ takes only the self-energy's diagonal, and linearises the quasiparticle equation. The weights Z are from the runs without the basis correction.", "The DFT code gives the quasiparticle levels and their correction for the basis, and our own scripts extrapolate them in k-points and interpolate them onto a denser mesh of k-points.", "The remaining notes are on the crystal's structure and ground state.", "The ground state's bands, in r²SCAN, touch or overlap only slightly, and that functional can close a real gap."]}, "run_times": {"this_property": ["G₀W₀@HSE06 quasiparticle energies with their ground state (16 atoms, 8 k-points, 707 bands, 100 eV screening cutoff): 1.9 min on 4 vCPUs (Intel Xeon).", "G₀W₀@HSE06 quasiparticle energies with their ground state (16 atoms, 3×3×3 k-mesh, 707 bands, 100 eV screening cutoff): 58 s on 16 vCPUs (AMD EPYC).", "G₀W₀@HSE06 quasiparticle energies with their ground state, 2 runs (16 atoms, 707 bands, 100 eV screening cutoff): 2.9 min (64 k-points) and 5.5 min (128 k-points) on 60 vCPUs (Intel Xeon).", "r²SCAN single point with band energies, 3 runs (16 atoms, 160 k-points): from 30 s (bands at 8 k-points) to 37 s (bands at 16 k-points) on 4 vCPUs, summing to 1.7 min.", "G₀W₀@HSE06 quasiparticle energies without the basis correction, with their ground state (16 atoms, 64 k-points, 707 bands, 100 eV screening cutoff): 12 min on 4 vCPUs (Intel Xeon).", "G₀W₀@HSE06 quasiparticle energies with the basis correction, with their ground state (16 atoms, 64 k-points, 468 bands, 100 eV screening cutoff): 17 min on 4 vCPUs (Intel Xeon).", "Together these used 11 vCPU-hours."]}}